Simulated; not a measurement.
{"formula": "LiRhPtGa", "space_group": "F-43m", "property": "orbital make-up of the electronic states", "method": {"name": "r²SCAN, with Löwdin's projections of the states", "program": "our DFT code", "known_error": "In our tests on 61 crystals, our DFT code and VASP agreed within 0.05 eV on a centre and 1 point on a share nine times in ten, but another choice of orbitals often changes a share by 10 to 60% of itself, and typically moves a centre by 0.1 eV, or by 0.3 for an early metal's d and 0.7 for a metal's p."}, "notes": ["Our DFT code projects the states on free atoms' orbitals, made orthogonal by Löwdin's method, and our own script averages over energy, so counts and shares are approximate.", "A shell's centre is the mean energy of the middle 80% of its filled states, over all its element's atoms, and its marks are the means around their 10% and 90% points. Its count includes its share of the bonds, so a formally empty shell has one too.", "Energies are from the Fermi level, and states are counted down to −12 eV, or −17 for Ga 4s and Ga 4p. A shell may have gaps between its marks, so its centre is a mean and needn't be a level. Weight in a distant band can pull a mark far out, and the centre too.", "Densities of states are of both spins, and are converged to about 5%, except beside narrow peaks and in dips. Those at the Fermi level are averaged over about 0.1 eV, so beside a steep edge they take in its tail.", "The rest of the states lies in shells that aren't named, such as most elements' outer s, or in no orbital, as between the atoms. Most metals' empty p shells aren't projected on, so their neighbours' counts and shares take in part of that weight.", "These states are calculated without spin–orbit coupling, which would split Pt 5d."], "values": {"filled_shells": {"Rh 4d": {"electrons_per_atom": 8.5, "centre_eV": -2.07, "lower_mark_eV": -4.5, "upper_mark_eV": -0.8}, "Pt 5d": {"electrons_per_atom": 9.1, "centre_eV": -3.34, "lower_mark_eV": -5.0, "upper_mark_eV": -1.4}, "Ga 4s": {"electrons_per_atom": 1.1, "centre_eV": -7.27, "lower_mark_eV": -8.9, "upper_mark_eV": -2.1}, "Ga 4p": {"electrons_per_atom": 2.3, "centre_eV": -3.75, "lower_mark_eV": -5.9, "upper_mark_eV": -0.9}}, "states_at_the_fermi_level_per_eV_per_atom": 0.27, "mean_states_per_eV_per_atom_in_ranges_from_the_fermi_level": {"−1.5 to 0 eV": 0.89, "−0.3 to 0 eV": 0.3, "0 to 0.3 eV": 0.25, "0 to 1.5 eV": 0.23}, "shares_at_the_fermi_level_percent": {"Rh 4d": 47, "Pt 5d": 21, "Ga 4p": 17, "Ga 4s": 4, "the rest": 11}, "states_at_the_fermi_level_per_eV_per_atom_of_its_element": {"Rh 4d": 0.51, "Pt 5d": 0.22, "Ga 4s": 0.041, "Ga 4p": 0.18}}, "structure": {"cell": {"a": 5.929}, "sites": [["Li", "4a", 0, 0, 0], ["Rh", "4c", 0.25, 0.25, 0.25], ["Pt", "4d", 0.75, 0.75, 0.75], ["Ga", "4b", 0.5, 0.5, 0.5]], "relaxed_in": "r²SCAN", "starting_structure": "a calculated one from the Alexandria database"}, "ground_state": {"method": "r²SCAN", "program": "our DFT code", "energy_above_hull_meV_per_atom": 0, "magnetic_order": "none"}, "notes_on_the_results": {"notes": ["Within 1.5 eV of the Fermi level the density of states, per eV and atom and averaged over about 0.1 eV, is highest (1.85) at −1.35 eV. It stays above half of that from −1.58 to −0.83 eV, which reaches beyond those 1.5 eV. Within 1.5 eV of the Fermi level it is lowest (0.12) at +0.60 eV."]}, "run_times": {"this_property": ["Our DFT code, r²SCAN single point with density of states (4 atoms, 10×10×10 k-mesh, 19×19×19 k-mesh for the density of states): 17 s on 4 vCPUs (Intel Xeon)."]}}